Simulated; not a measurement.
{"formula": "Ba2SbI", "space_group": "R-3m", "property": "relaxed structure and formation energy", "method": {"name": "r²SCAN+rVV10", "program": "dft", "known_error": "On compounds with a large volume per atom in our tests, it missed measured formation enthalpies by 0.06 eV per atom and volumes by 1.7% on average. Its competing phases and elements may have used any of our builds. Put on one zero, their energies agreed within 0.13 meV per atom in nine of ten, but about one magnetic run in fifty ended in another state."}, "notes": ["A learned potential took the relaxation's first steps, and DFT finished it. No distortion of lower symmetry was looked for, except any that an order of spins or orbitals brings, so the crystal may be unstable against one.", "The values with spin–orbit coupling rest on a further run, with no atom moved. All the others leave it out.", "The hull is built from a list of measured and predicted phases of these elements, in the same method. Most of those were relaxed by a learned potential and then loosely by DFT, which in a few left the potential's cell as it was.", "The formation energy is relative to bcc Ba, rhombohedral Sb and solid I₂.", "Our list of phases has no other structure of this formula, so none was compared.", "Without spin–orbit coupling, a narrow gap in r²SCAN+rVV10 of a compound of Sb, Te, Hg or Tl can be too wide as well as too narrow.", "With spin–orbit coupling a gap in r²SCAN+rVV10 is usually too narrow, so it needn't be nearer the real one than the gap without."], "values": {"formation_energy_eV_per_atom": -1.67, "energy_above_hull_meV_per_atom": 0, "cohesive_energy_eV_per_atom": 3.85, "band_gap_eV": 1.19, "gap_is_direct": false, "least_direct_gap_eV": 1.23, "density_g_per_cm3": 4.81, "volume_Å3_per_atom": 45.18, "magnetic_order": "none", "formation_energy_with_spin_orbit_eV_per_atom": -1.665, "band_gap_with_spin_orbit_eV": 1.02, "least_direct_gap_with_spin_orbit_eV": 1.14, "dimensions_of_bonding": 3, "is_polar": false, "nearest_neighbours_Å": {"Ba–Sb": 3.42, "Ba–I": 3.71}, "neighbours": {"Ba": "3 Sb at 3.42 Å and 3 I at 3.71 Å", "Sb": "6 Ba at 3.42 Å [octahedron, angles 85 to 95°]", "I": "6 Ba at 3.71 Å [IBa₆ octahedron, angles 86 to 94°]"}, "lowest_mixture_of_other_formulas": [{"formula": "Ba8Sb5I", "space_group": "I-4", "share_of_atoms": 0.7, "formation_energy_eV_per_atom": -1.451, "structure_is_from": "Alexandria"}, {"formula": "BaI2", "space_group": "Pnma", "share_of_atoms": 0.3, "formation_energy_eV_per_atom": -2.096, "structure_is_from": "the Materials Project"}], "energy_above_that_mixture_meV_per_atom": -26}, "structure": {"cell": {"a": 5.051, "c": 24.539}, "sites": [["Ba", "6c", 0, 0, 0.2603], ["Sb", "3a", 0, 0, 0], ["I", "3b", 0, 0, 0.5]], "relaxed_in": "r²SCAN+rVV10", "before_relaxation": {"source": "a calculated one, made by putting other elements into a structure from the Materials Project or the Crystallography Open Database and relaxing it with the learned potential PET-OMat", "space_group": "R-3m", "cell": {"a": 5.098, "c": 25.235}, "sites": [["Ba", "6c", 0, 0, 0.2617], ["Sb", "3a", 0, 0, 0], ["I", "3b", 0, 0, 0.5]]}}, "notes_on_the_results": {"notes": ["Through its 3 I, Ba shares edges with 3 Ba, and corners with 9 Ba (Ba–I–Ba 86 to 180°). That count leaves out Sb.", "The relaxed crystal is itself among the listed phases, one from OQMD.", "No moments survive from a start with parallel spins.", "The band gap is indirect, from Γ to the zone-boundary point k = (0, 0.5, 1). The least direct gap lies at the zone-boundary point k = (0, 0.5, 1). Here k is in the reciprocal axes of the conventional cell."]}, "run_times": {"relaxation_and_ground_state": ["r²SCAN+rVV10 single point, 2 runs (4 atoms): 4 s (49 k-points, spin-polarised) and 4 s (32 k-points) on 4 vCPUs (AMD EPYC).", "r²SCAN+rVV10 relaxation, 2 runs (4 atoms): 8 s (49 k-points, 6 steps) and 14 s (242 k-points, 3 steps) on 4 vCPUs.", "r²SCAN+rVV10 single point with band energies, 2 runs (4 atoms, 64 k-points): 7 s (bands at 8 k-points) and 10 s (bands at 36 k-points) on 4 vCPUs (Intel Xeon).", "r²SCAN+rVV10+SOC single point with band energies, 2 runs (4 atoms, 32 k-points): 11 s (bands at 8 k-points) and 12 s (with a search for the band edges over many further k-points) on 4 vCPUs.", "Together these used 4.7 vCPU-minutes."]}}